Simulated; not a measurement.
{"formula": "Sr2VMoO6", "space_group": "Cmmm", "property": "effective masses", "method": {"name": "r²SCAN+U without spin–orbit coupling or phonons, as the bare bands' conductivity masses, averaged over each edge's carriers at 300 K", "program": "Our DFT code and BoltzTraP2 26.3.1", "known_error": "We have no test on magnets, whose masses depend strongly on the functional and the U."}, "notes": ["A carrier's mass is the harmonic mean over directions.", "The distance to the next band is the least at one k-point, among the states within 0.1 eV of the edge.", "A density-of-states mass is that of one band with both spins which would hold as many carriers.", "The moments are held in their order, which a real crystal may have lost at 300 K. Another order, even of nearly the same energy, can halve or double a heavy mass.", "Values are capped at 50 mₑ. A heavier mass is only rough, and the interpolation's noise can make it far too light.", "These masses can depend strongly on the U, and with the same U two codes differed by a quarter in one of our tests. Real carriers in such a crystal may hop as small polarons, which are left out.", "Coordinates of k are in the reciprocal axes of the conventional cell.", "The remaining notes are on the crystal's structure and ground state.", "In r²SCAN+U, our DFT code puts Mo₂O₃, of which our lists have no measured sample, 0.2 eV per Mo below a mixture of Mo and MoO₂, with the metal at its fitted energy. VASP, whose U acts on other orbitals, puts it 0.1 eV above. So the energy of a reaction in which trivalent Mo changes its valence is unsure by a few tenths of an eV per Mo, which can bear on the energy above the hull.", "The gap in r²SCAN+U may be too narrow, but a U on Mo or W can also open a gap in a crystal that is really a metal.", "r²SCAN+U can choose the wrong magnetic order, or give one to a crystal that really has none.", "A U can give moments to a compound with one d electron that really has none, as it does the metal SrVO₃, and VO₂, whose ions really pair.", "With a U, an order of the d orbitals can distort a crystal far more than it really does."], "caution": "Some of these results are doubtful; see the notes after them.", "structure": {"cell": {"a": 7.825, "b": 7.863, "c": 7.92}, "sites": [["Sr", "8m", 0.25, 0.25, 0.2505], ["V", "2a", 0, 0, 0], ["V", "2d", 0, 0, 0.5], ["Mo", "2b", 0.5, 0, 0], ["Mo", "2c", 0.5, 0, 0.5], ["O", "4g", 0.2371, 0, 0], ["O", "4h", 0.2475, 0, 0.5], ["O", "4i", 0, 0.2484, 0], ["O", "4j", 0, 0.2484, 0.5], ["O", "4k", 0, 0, 0.2566], ["O", "4l", 0, 0.5, 0.2461]], "relaxed_in": "r²SCAN+U (U = 1 eV on V and 2.7 eV on Mo)", "starting_structure": "a calculated one from the Materials Project"}, "values": {"electron_mass_mₑ": 1.3, "electron_masses_by_direction_mₑ": {"along a": 0.48, "along b": 6.8, "along c": 14}, "electron_density_of_states_mass_mₑ": 5.1, "effective_density_of_conduction_states_at_300_K_per_cm3": 2.9e+20, "conduction_bottom_at": "zone-boundary point k = (0.5, 0.5, 0)", "distance_to_the_next_conduction_band_of_its_spin_eV": 0.03, "distance_to_the_conduction_bottom_of_the_other_spin_eV": 0.02, "hole_mass_mₑ": 1.5, "hole_masses_by_direction_mₑ": {"along b": 0.84, "along a": 1.2, "along c": "over 50"}, "hole_density_of_states_mass_mₑ": 1.9, "effective_density_of_valence_states_at_300_K_per_cm3": 6.5e+19, "valence_top_at": "zone-boundary point k = (0, 1, 0)", "distance_to_the_next_valence_band_of_its_spin_eV": 0.64, "distance_to_the_valence_top_of_the_other_spin_eV": 0.37}, "ground_state": {"method": "r²SCAN+U", "program": "our DFT code", "energy_above_hull_meV_per_atom": 16, "magnetic_order": "ferrimagnetic", "kind_of_order_is_decided_in_this_method": false}, "notes_on_the_results": {"notes": ["Holes, whose edge lies at the zone-boundary point k = (0, 1, 0): 0.84 mₑ along b, 1.17 along a and over 1100 along c, with a harmonic mean of 1.47. Their density-of-states mass, that of one band with both spins which would hold as many carriers as all their valleys do, is 1.89 mₑ. At the edge's own wavevector, the next band of its spin lies 1.28 eV lower. Among the states within 0.1 eV of the edge, that vertical distance falls to about 0.64 eV. The other spin's edge lies about 0.37 eV lower.", "HSE06 puts the conduction bottom at zone-boundary point k = (0, 0, 0.5), so the electrons' masses may differ from these.", "The gap of these bands, 0.36 eV, is well under HSE06's, 0.61, but HSE06 can overstate the gaps of such compounds, so either may be the nearer.", "The real crystal may be a metal, without these band edges.", "The remaining notes are on the crystal's structure and ground state.", "The crystal's structure is within 0.1 Å of space group P4/mmm.", "The crystal's relaxation began in space group P4/mmm with 20 atoms in the primitive cell, and didn't keep that symmetry.", "Another structure of this formula, one built by analogy with a form of Sr₂MnMoO₆, in space group I4/m, lies 8 meV per atom below the crystal.", "The lowest calculated mixture of competing phases rests on the fitted energy of Mo, with which that metal's compounds are usually off by 0.1 eV for each of its atoms, and seldom by over 0.3. Alloys and other metal-rich compounds of Mo are left out in r²SCAN+U, and one of them might lower the mixture.", "The magnetic order is undecided, since the states that were compared may fill their orbitals differently."]}, "run_times": {"this_property": ["Our DFT code, r²SCAN+U single point with band energies, 6 runs (20 atoms, 150 k-points, spin-polarised): from 13 s (bands at 1 k-point) to 65 s (bands at 320 k-points) on 16 vCPUs (AMD EPYC), summing to 3.9 min.", "BoltzTraP2, band interpolation and Boltzmann transport (20 atoms, 7 bands, 555 irreducible k-points): 7 s on 4 vCPUs (AMD EPYC).", "Together these used 62 vCPU-minutes."]}}